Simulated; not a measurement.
{"formula": "Y3In", "space_group": "I4/mmm", "property": "electric field gradients and quadrupole couplings", "method": {"name": "r²SCAN", "program": "dft", "known_error": "In our tests on 74 crystals, none a known magnet or with a U, 83 quadrupole couplings lay typically 10% from the measured ones, but small ones can be far off, and in four salts with nearly degenerate d orbitals Fe's Mössbauer splittings were mostly 1.6 to 3 times too large."}, "notes": ["The gradients are for atoms at rest. Vzz is the tensor's principal value of largest size. A coupling is the size of eQVzz/h, for the isotope's tabulated quadrupole moment Q (Stone, IAEA, INDC(NDS)-0833, 2021). A site's number counts its element's sites in the structure's order.", "Spin–orbit coupling is left out, which can move the gradients at and beside In. In our tests it moved some heavy elements' by next to nothing, and Bi's in Bi₂Se₃ by over half.", "The remaining notes are on the crystal's structure and ground state.", "r²SCAN can give a metal moments that are too large, or that the real one lacks, and can choose the wrong order."], "caution": "Some of these results are doubtful; see the notes after them.", "structure": {"cell": {"a": 4.828, "c": 19.896}, "sites": [["Y", "4c", 0, 0.5, 0], ["Y", "4d", 0, 0.5, 0.25], ["Y", "4e", 0, 0, 0.1216], ["In", "4e", 0, 0, 0.3756]], "relaxed_in": "r²SCAN", "starting_structure": "a calculated one from the Alexandria database"}, "values": {"sites": {"Y1": {"Vzz_1e21_V_per_m2": 0.93, "asymmetry": 0.89}, "Y2": {"Vzz_1e21_V_per_m2": -2.55, "asymmetry": 0.18}, "Y3": {"Vzz_1e21_V_per_m2": 0.69, "asymmetry": 0.0}, "In": {"Vzz_1e21_V_per_m2": 3.77, "asymmetry": 0.0, "Vzz_axis": "along c", "isotope": "115In", "quadrupole_coupling_size_MHz": 70.3, "highest_NQR_line_MHz": 11.7}}}, "ground_state": {"method": "r²SCAN", "program": "dft", "energy_above_hull_meV_per_atom": 62, "magnetic_order": "antiferromagnetic"}, "notes_on_the_results": {"notes": ["By Löwdin's projections, In's p orbital along the axis of Vzz holds 0.86 electrons, and the two across it 0.91 each on average. These counts move charge from anions to cations, so they compare only between sites with like neighbours, and to about 0.03 electron. In our tests an imbalance of under 0.2 electron followed the gradient poorly.", "At Y1, Y2 and Y3, a coarser mesh of k-points may change the gradient by up to a quarter, or by 0.04 × 10²¹ V/m² where it is small.", "The gradients are those of the magnetic state, whose order, uneven filling of the orbitals or slight distortion can give a site a gradient or an asymmetry that the structure's symmetry forbids. Where it makes a site's atoms differ, the largest is given. Vzz runs from +0.62 to +0.69 at Y3. An NQR line leaves out the hyperfine field of that order, which would split it.", "Where the asymmetry is near 1, Vzz's sign and axis say little.", "The remaining notes are on the crystal's structure and ground state.", "Another structure of this formula, one from the Materials Project in space group P6_3/mmc, lies 42 meV per atom below the crystal.", "In its magnetic order, a distortion shifts atoms by up to 0.01 Å, which is averaged out in the structure that is given."]}, "run_times": {"this_property": ["r²SCAN single point with electric field gradients, 2 runs (8 atoms, spin-polarised): 95 s (800 k-points) and 3.5 min (1,728 k-points) on 16 vCPUs (Intel Xeon).", "r²SCAN single point (8 atoms, 400 k-points, spin-polarised): 2.8 min on 4 vCPUs (Intel Xeon).", "Together these used 92 vCPU-minutes."]}}